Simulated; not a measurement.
{"formula": "MnPSe3", "space_group": "C2/m", "property": "magnetic ordering temperature, exchange couplings and magnons", "method": {"name": "r²SCAN linear response, with a classical Monte Carlo", "program": "The DFT code and UppASD 6.0.2"}, "notes": ["The spins are turned slightly, with all the electrons free to relax, and the energy is mapped on E = −Σ J e·e over pairs of unit vectors, so a positive J favours parallel spins.", "The magnons are from linear spin-wave theory without anisotropy.", "The Curie–Weiss temperature is much rougher than an ordering temperature, and can have the wrong sign where couplings compete.", "A coupling's neighbours are the number of such pairs that an atom of its first site has, on average.", "With the same couplings, quantum spins S would have mean-field and Curie–Weiss temperatures (S + 1)/S times as large as these classical ones.", "The remaining notes are on the crystal's structure and ground state.", "Without a U, the gap in r²SCAN+rVV10 of a compound with moments on an open d shell can be several times too narrow.", "r²SCAN+rVV10 can choose the wrong magnetic order, or give one to a crystal that really has none."], "caution": "Some of these results are doubtful; see the notes after them.", "structure": {"cell": {"a": 6.347, "b": 11.002, "c": 7.074, "beta": 107.01}, "sites": [["Mn", "4g", 0, 0.1673, 0], ["P", "4i", 0.4463, 0, 0.8356], ["Se", "4i", 0.2483, 0, 0.2501], ["Se", "8j", 0.2483, 0.3336, 0.2515]], "relaxed_in": "r²SCAN+rVV10", "starting_structure": "a calculated one from the Open Quantum Materials Database"}, "values": {"neel_temperature_K": 89, "mean_field_temperature_K": 151, "curie_weiss_temperature_K": -181, "model_keeps_the_order": true, "magnon_bandwidth_meV": 16, "fastest_magnon_speed_km_per_s": 9.5, "slowest_magnon_speed_km_per_s": 1.0, "mean_spins_with_what_they_induce_μB": {"Mn": 4.94}, "chief_couplings": [{"pair": "Mn–Mn", "distance_Å": 3.66, "neighbours": 2, "spins": "opposed", "J_meV": -8.6}, {"pair": "Mn–Mn", "distance_Å": 3.68, "neighbours": 1, "spins": "opposed", "J_meV": -7.8}, {"pair": "Mn–Mn", "distance_Å": 6.35, "neighbours": 6, "spins": "parallel", "J_meV": -0.39}, {"pair": "Mn–Mn", "distance_Å": 7.32, "neighbours": 1, "spins": "opposed", "J_meV": -5.5}, {"pair": "Mn–Mn", "distance_Å": 7.34, "neighbours": 2, "spins": "opposed", "J_meV": -5.5}, {"pair": "Mn–Mn", "distance_Å": 8.0, "neighbours": 2, "spins": "parallel", "J_meV": -0.38}]}, "measured": ["Measured on MnPSe3 (R-3): Curie-Weiss temperature -201 K.", "Measured on MnPSe3 (R-3): Curie-Weiss temperature -146 K (fitted from 280 to 400 K, from the magnetic susceptibility, on a powder).", "Measured on MnPSe3 (R-3): Néel temperature 74 K (by neutron scattering).", "Measured on MnPSe3 (R-3): Néel temperature 74 K.", "Measured on MnPSe3 (R-3): highest magnon energy 8.5 meV (at 15 K, by inelastic neutron scattering, on a powder)."], "ground_state": {"method": "r²SCAN+rVV10", "program": "dft", "energy_above_hull_meV_per_atom": 0, "magnetic_order": "antiferromagnetic"}, "notes_on_the_results": {"notes": ["In this calculation it is an insulator.", "All of one atom's couplings add up to: Mn +39.1 meV. In such a sum each counts as positive where it favours this order. The model fades them out between 7 and 14 Å, and each sum is of the faded ones, though the chief couplings are given whole. In the model, parallel spins lie 43 meV per spin above this order, with the structure held.", "In the model this order is stable against every small turn, so no spiral, canting or other order lies lower.", "In one direction its order has next to no stiffness, since its layers or chains are hardly coupled or since couplings cancel, and a lone layer or chain of such spins never quite orders. So the Monte Carlo's figure is only an estimate: the temperature at which the order spreads across the finite sample that was simulated, or across one of its layers. Whether and where the real crystal orders would depend on its anisotropy and on quantum fluctuations, which are left out.", "The response is on a k-mesh of 100 points, with a smearing of 0.05 eV.", "For Cr, Mn, Fe and Ni, r²SCAN's couplings are usually too strong (judging by Alaei et al., arXiv:2504.15764). Classical spins order too low, which partly hides that in the temperature."]}, "run_times": {"this_property": ["r²SCAN single point (10 atoms, 80 k-points, spin-polarised, light settings): 21 s on 4 vCPUs (AMD EPYC).", "r²SCAN single point with exchange couplings (10 atoms, 100 k-points, spin-polarised): 4.2 min on 16 vCPUs (Intel Xeon).", "UppASD, classical Heisenberg Monte Carlo temperature scan with the model's ground state and spin waves (2 spins and 96 couplings per cell, supercells of some thousands of spins): 2.3 min on 2 vCPUs (AMD EPYC).", "Together these used 73 vCPU-minutes."]}}